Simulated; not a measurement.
{"formula": "V5W(PO4)6", "space_group": "P1", "property": "electric field gradients and quadrupole couplings", "method": {"name": "r²SCAN+U (U = 1 eV on V and 3 eV on W)", "program": "dft", "known_error": "In our tests on 74 crystals, none a known magnet or with a U, 83 quadrupole couplings lay typically 10% from the measured ones, but small ones can be far off, and in four salts with nearly degenerate d orbitals Fe's Mössbauer splittings were mostly 1.6 to 3 times too large."}, "notes": ["The gradients are for atoms at rest. Vzz is the tensor's principal value of largest size. A coupling is the size of eQVzz/h, for the isotope's tabulated quadrupole moment Q (Stone, IAEA, INDC(NDS)-0833, 2021). A site's number counts its element's sites in the structure's order.", "Spin–orbit coupling is left out, which can move the gradients at and beside W. In our tests it moved some heavy elements' by next to nothing, and Bi's in Bi₂Se₃ by over half.", "We haven't compared a gradient at W with measurement, so the known error doesn't cover it.", "The gradients are those of the magnetic state, whose order, uneven filling of the orbitals or slight distortion can give a site a gradient or an asymmetry that the structure's symmetry forbids. Where it makes a site's atoms differ, the largest is given. An NQR line leaves out the hyperfine field of that order, which would split it.", "The remaining notes are on the crystal's structure and ground state.", "The gap in r²SCAN+U may be too narrow, but a U on Mo or W can also open a gap in a crystal that is really a metal.", "The magnetic orders were compared without spin–orbit coupling, which is strong on W, and can change which is lowest.", "r²SCAN+U can choose the wrong magnetic order, or give one to a crystal that really has none.", "With a U, an order of the d orbitals can distort a crystal far more than it really does."], "caution": "Some of these results are doubtful; see the notes after them.", "structure": {"cell": {"a": 8.468, "b": 8.515, "c": 8.528, "alpha": 60.6, "beta": 60.99, "gamma": 60.96}, "sites": [["V", "1a", 0, 0, 0], ["V", "1a", 0.1418, 0.1378, 0.1407], ["V", "1a", 0.4996, 0.4989, 0.5005], ["V", "1a", 0.642, 0.6394, 0.6393], ["V", "1a", 0.8561, 0.8594, 0.8592], ["W", "1a", 0.3556, 0.3561, 0.3567], ["P", "1a", 0.0359, 0.7519, 0.4583], ["P", "1a", 0.2461, 0.5427, 0.9528], ["P", "1a", 0.4569, 0.0347, 0.7528], ["P", "1a", 0.5433, 0.953, 0.2478], ["P", "1a", 0.7533, 0.4577, 0.0356], ["P", "1a", 0.9516, 0.2452, 0.5432], ["O", "1a", 0.0006, 0.1787, 0.3879], ["O", "1a", 0.0078, 0.8039, 0.6162], ["O", "1a", 0.0569, 0.9088, 0.2609], ["O", "1a", 0.0891, 0.7371, 0.9464], ["O", "1a", 0.1122, 0.3174, 0.5007], ["O", "1a", 0.1803, 0.3852, 0.0006], ["O", "1a", 0.2378, 0.5872, 0.4343], ["O", "1a", 0.26, 0.0574, 0.9071], ["O", "1a", 0.3187, 0.4987, 0.1127], ["O", "1a", 0.3871, 0.9992, 0.1797], ["O", "1a", 0.4081, 0.5561, 0.7609], ["O", "1a", 0.4371, 0.2369, 0.5866], ["O", "1a", 0.497, 0.8853, 0.6817], ["O", "1a", 0.4979, 0.1127, 0.3195], ["O", "1a", 0.5552, 0.76, 0.41], ["O", "1a", 0.588, 0.4353, 0.2365], ["O", "1a", 0.614, 0.0071, 0.8105], ["O", "1a", 0.6828, 0.4962, 0.8845], ["O", "1a", 0.7377, 0.9468, 0.0925], ["O", "1a", 0.7587, 0.4055, 0.5577], ["O", "1a", 0.8078, 0.6157, 0.0086], ["O", "1a", 0.8859, 0.6797, 0.4943], ["O", "1a", 0.9096, 0.2611, 0.0572], ["O", "1a", 0.9454, 0.088, 0.739]], "relaxed_in": "r²SCAN+U (U = 1 eV on V and 3 eV on W)", "starting_structure": "a calculated one from the Alexandria database"}, "values": {"sites": {"V1": {"Vzz_1e21_V_per_m2": -1.1, "asymmetry": 0.58, "Vzz_axis": "at 22° to its shortest bond (to O)", "isotope": "51V", "quadrupole_coupling_size_MHz": 1.38, "highest_NQR_line_MHz": 0.285}, "V2": {"Vzz_1e21_V_per_m2": 7.09, "asymmetry": 0.99, "isotope": "51V", "quadrupole_coupling_size_MHz": 8.92, "highest_NQR_line_MHz": 1.71}, "V3": {"Vzz_1e21_V_per_m2": -1.1, "asymmetry": 0.69, "Vzz_axis": "at 29° to its shortest bond (to O)", "isotope": "51V", "quadrupole_coupling_size_MHz": 1.38, "highest_NQR_line_MHz": 0.282}, "V4": {"Vzz_1e21_V_per_m2": 7.19, "asymmetry": 0.94, "Vzz_axis": "at 50° to its shortest bond (to O)", "isotope": "51V", "quadrupole_coupling_size_MHz": 9.04, "highest_NQR_line_MHz": 1.75}, "V5": {"Vzz_1e21_V_per_m2": -7.04, "asymmetry": 0.91, "Vzz_axis": "at 79° to its shortest bond (to O)", "isotope": "51V", "quadrupole_coupling_size_MHz": 8.85, "highest_NQR_line_MHz": 1.73}, "W": {"Vzz_1e21_V_per_m2": -34.8, "asymmetry": 0.02}, "P1": {"Vzz_1e21_V_per_m2": 3.41, "asymmetry": 0.54}, "P2": {"Vzz_1e21_V_per_m2": 3.57, "asymmetry": 0.54}, "P3": {"Vzz_1e21_V_per_m2": 3.54, "asymmetry": 0.09}, "P4": {"Vzz_1e21_V_per_m2": 3.37, "asymmetry": 0.61}, "P5": {"Vzz_1e21_V_per_m2": 3.35, "asymmetry": 0.28}, "P6": {"Vzz_1e21_V_per_m2": 3.76, "asymmetry": 0.59}, "O1": {"Vzz_1e21_V_per_m2": 9.88, "asymmetry": 0.23, "isotope": "17O", "quadrupole_coupling_size_MHz": 6.12, "highest_NQR_line_MHz": 1.82}, "O2": {"Vzz_1e21_V_per_m2": 9.99, "asymmetry": 0.16, "isotope": "17O", "quadrupole_coupling_size_MHz": 6.19, "highest_NQR_line_MHz": 1.85}, "O3": {"Vzz_1e21_V_per_m2": 9.48, "asymmetry": 0.44, "isotope": "17O", "quadrupole_coupling_size_MHz": 5.87, "highest_NQR_line_MHz": 1.7}, "O4": {"Vzz_1e21_V_per_m2": 9.56, "asymmetry": 0.57, "isotope": "17O", "quadrupole_coupling_size_MHz": 5.92, "highest_NQR_line_MHz": 1.68}, "O5": {"Vzz_1e21_V_per_m2": 10.4, "asymmetry": 0.3, "isotope": "17O", "quadrupole_coupling_size_MHz": 6.45, "highest_NQR_line_MHz": 1.9}, "O6": {"Vzz_1e21_V_per_m2": 9.87, "asymmetry": 0.11, "isotope": "17O", "quadrupole_coupling_size_MHz": 6.11, "highest_NQR_line_MHz": 1.83}, "O7": {"Vzz_1e21_V_per_m2": 9.45, "asymmetry": 0.55, "isotope": "17O", "quadrupole_coupling_size_MHz": 5.85, "highest_NQR_line_MHz": 1.67}, "O8": {"Vzz_1e21_V_per_m2": 9.69, "asymmetry": 0.53, "isotope": "17O", "quadrupole_coupling_size_MHz": 6.0, "highest_NQR_line_MHz": 1.71}, "O9": {"Vzz_1e21_V_per_m2": 10.5, "asymmetry": 0.28, "isotope": "17O", "quadrupole_coupling_size_MHz": 6.52, "highest_NQR_line_MHz": 1.93}, "O10": {"Vzz_1e21_V_per_m2": 9.68, "asymmetry": 0.09, "isotope": "17O", "quadrupole_coupling_size_MHz": 5.99, "highest_NQR_line_MHz": 1.8}, "O11": {"Vzz_1e21_V_per_m2": 9.74, "asymmetry": 0.57, "isotope": "17O", "quadrupole_coupling_size_MHz": 6.03, "highest_NQR_line_MHz": 1.71}, "O12": {"Vzz_1e21_V_per_m2": 9.37, "asymmetry": 0.57, "isotope": "17O", "quadrupole_coupling_size_MHz": 5.8, "highest_NQR_line_MHz": 1.65}, "O13": {"Vzz_1e21_V_per_m2": 9.7, "asymmetry": 0.16, "isotope": "17O", "quadrupole_coupling_size_MHz": 6.0, "highest_NQR_line_MHz": 1.79}, "O14": {"Vzz_1e21_V_per_m2": 10.6, "asymmetry": 0.28, "isotope": "17O", "quadrupole_coupling_size_MHz": 6.56, "highest_NQR_line_MHz": 1.94}, "O15": {"Vzz_1e21_V_per_m2": 9.67, "asymmetry": 0.55, "isotope": "17O", "quadrupole_coupling_size_MHz": 5.99, "highest_NQR_line_MHz": 1.71}, "O16": {"Vzz_1e21_V_per_m2": 9.5, "asymmetry": 0.54, "isotope": "17O", "quadrupole_coupling_size_MHz": 5.88, "highest_NQR_line_MHz": 1.68}, "O17": {"Vzz_1e21_V_per_m2": 9.82, "asymmetry": 0.18, "isotope": "17O", "quadrupole_coupling_size_MHz": 6.08, "highest_NQR_line_MHz": 1.81}, "O18": {"Vzz_1e21_V_per_m2": 9.7, "asymmetry": 0.17, "isotope": "17O", "quadrupole_coupling_size_MHz": 6.0, "highest_NQR_line_MHz": 1.79}, "O19": {"Vzz_1e21_V_per_m2": 9.66, "asymmetry": 0.61, "isotope": "17O", "quadrupole_coupling_size_MHz": 5.98, "highest_NQR_line_MHz": 1.69}, "O20": {"Vzz_1e21_V_per_m2": 9.88, "asymmetry": 0.63, "isotope": "17O", "quadrupole_coupling_size_MHz": 6.12, "highest_NQR_line_MHz": 1.72}, "O21": {"Vzz_1e21_V_per_m2": 9.9, "asymmetry": 0.05, "isotope": "17O", "quadrupole_coupling_size_MHz": 6.13, "highest_NQR_line_MHz": 1.84}, "O22": {"Vzz_1e21_V_per_m2": 9.44, "asymmetry": 0.1, "isotope": "17O", "quadrupole_coupling_size_MHz": 5.84, "highest_NQR_line_MHz": 1.75}, "O23": {"Vzz_1e21_V_per_m2": 9.6, "asymmetry": 0.47, "isotope": "17O", "quadrupole_coupling_size_MHz": 5.94, "highest_NQR_line_MHz": 1.72}, "O24": {"Vzz_1e21_V_per_m2": 9.45, "asymmetry": 0.58, "isotope": "17O", "quadrupole_coupling_size_MHz": 5.85, "highest_NQR_line_MHz": 1.66}}}, "ground_state": {"method": "r²SCAN+U", "program": "dft", "energy_above_hull_meV_per_atom": 33, "magnetic_order": "ferrimagnetic", "kind_of_order_is_decided_in_this_method": false}, "notes_on_the_results": {"notes": ["By Löwdin's projections, V2's d orbitals hold 3.17 electrons, and dxy + dx²−y² − (dxz + dyz)/2 − dz² is +0.48, with z along the axis of Vzz; V4's d orbitals hold 3.17 electrons, and dxy + dx²−y² − (dxz + dyz)/2 − dz² is +0.48, with z along the axis of Vzz; V5's d orbitals hold 3.16 electrons, and dxy + dx²−y² − (dxz + dyz)/2 − dz² is −0.54, with z along the axis of Vzz. These counts move charge from anions to cations, so they compare only between sites with like neighbours, and to about 0.03 electron. A positive imbalance makes Vzz more positive, but uneven p orbitals, which aren't counted, often outweigh it.", "Where the asymmetry is near 1, Vzz's sign and axis say little.", "The remaining notes are on the crystal's structure and ground state.", "The crystal's structure is within 0.1 Å of space group R3.", "The crystal's relaxation began in space group R3 with 36 atoms in the primitive cell, and didn't keep that symmetry.", "The lowest calculated mixture of competing phases rests on the fitted energy of W, with which that metal's compounds are usually off by 0.1 eV for each of its atoms, and seldom by over 0.3. Alloys and other metal-rich compounds of W are left out in r²SCAN+U, and one of them might lower the mixture.", "The magnetic order is undecided, since the lowest states are too close to rank with confidence.", "The electrons with a U may settle in several states, and this is the lowest that a search found in this cell."]}, "run_times": {"this_property": ["r²SCAN+U single point with electric field gradients (36 atoms, 144 k-points, spin-polarised): 4.3 min on 16 vCPUs (AMD EPYC).", "r²SCAN+U single point (36 atoms, 144 k-points, spin-polarised): 5.1 min on 16 vCPUs (AMD EPYC).", "Together these used 2.5 vCPU-hours."]}}